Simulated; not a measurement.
{"property": "core-level binding energies and their shifts (XPS)", "surface": "amorphous Al₂O₃ with 7.2 OH per nm²", "species": "Ti(OMe)4 (tetramethoxotitanium), adsorbed whole. 1 of its O is bonded to 1 Al of the surface; its Ti is bonded to 1 O of the surface. It accepts 1 hydrogen bond.", "structure_from": "r²SCAN+rVV10 in our DFT code relaxed it, after a search with a learned potential. It's the lowest structure found in which the adsorbate stays whole, and its reactions, which may lead lower, weren't searched for. In that functional it lies at -1.99 eV from the clean slab and the free adsorbate.", "series": ["Core levels after adsorption of compounds of Ti on amorphous Al₂O₃ with 7.2 OH per nm², changing the ligands", "Core levels after adsorption of Ti(OMe)4 on hydroxylated amorphous oxides, changing the oxide"], "slab": "The slab was cut from a glass that the learned potential PET-MAD-S 1.6 quenched from the melt, and that r²SCAN+rVV10 relaxed to zero stress. Its lower part is held, and carries three split water molecules. That potential placed the water, and annealed the slab, and r²SCAN+rVV10 then chose among several forms. Here its cell has 36 Al, 65 O, 26 H, Ti and 4 C in all, on 1.11 nm², which makes 0.90 of the added species per nm². This is one patch of 1.1 nm² of one glass, whose sites differ from each other and from other patches'. The clean face is metastable, as a rearranged form of a slab of 111 atoms lies about 1.0 eV lower in r²SCAN+rVV10.", "definition": "A binding energy is the energy that takes one electron out of that atom's core shell, with the other electrons relaxed and the nuclei held, as in the main line of an X-ray photoelectron spectrum (XPS). It counts from the clean face's vacuum level, with the substrate's own lines held where they are on the clean face, as spectra are aligned in practice. A measured spectrum counts from the sample's Fermi level, and so lies several eV lower, so it's the distances between the lines here, the substrate's included, that compare with one. A shift is this line less the other, so that a positive one is a higher binding energy. Its initial-state part is the change in the depth of the shell's Kohn–Sham level without a hole, and its final-state part is the rest, which is negative where the hole is better screened. Satellites, multiplets and vibrations are left out.", "method": "Plane-wave PAW DFT in VASP 6.6.1, in r²SCAN, HSE06 and PBEsol, all on that one structure, with a cutoff of 450 eV, real-space projectors, Gaussian smearing of 0.05 eV, the Γ point, and the Coulomb kernel cut off across the vacuum. The PAW files are Al_GW, O, H, Ti_sv and C. Each energy is the difference of two self-consistent total energies, with and without the hole (ΔSCF). The hole is spherical and has no spin, and the rest of the core is frozen. The runs have no spin. The electron leaves the slab. Our own classical correction turns the thin slab, with a hole in every cell, into a thick solid with one hole. It treats the hole as a charge in a layered dielectric (after Komsa and Pasquarello, Phys. Rev. Lett. 110, 095505, 2013), whose permittivity is the slab's own answer to a field in r²SCAN. With a hole the bands' fillings are held, with few or no empty bands, so VASP's warnings of too few bands and of their order are expected. The energy is minimised until a step gains under 3 meV, or for at most 16 steps (twice, if those still gain over 30), in PBEsol from the ground state's orbitals, and then in each other functional from the last one's. That aims at the state which grows out of the ground state, though where the hole pulls an empty level down, electrons can drift into it. Charges are Bader's, from critic2, and count the hole's own. They're only a rough guide to a shift, since a hole makes its atom's basin swell, and the border between two atoms of one element moves easily. So a species' gain of Bader electrons overstates what the hole draws from the slab, most of all where its atom is bonded to the surface. A bond here is a distance within about 0.4 Å of the sum of two covalent radii.", "scale": "The calculation gives only differences, so each functional is made to match one measured line of each element, which no shift depends on: Ti 2p3/2 at 453.8 eV from the Fermi level in titanium (as given by the X-Ray Data Booklet), with HSE06 made to match r²SCAN on TiCl4 gas instead; O 1s at 539.9 eV in H2O gas (as given by Ozaki et al., 2016); C 1s at 290.84 eV in CH4 gas (as given by Wang and Chong, 2025); Al 2p3/2 at 72.7 eV from the Fermi level in aluminium (as given by Preobrajenski et al., 2021), with HSE06 made to match r²SCAN on AlCl3 gas instead. ", "known_errors": "Our lab check was on OH, water and small molecules on oxides, half of them on TiO₂. r²SCAN missed 14 measured shifts between two lines of one element in one sample by 0.30 eV on average, or 11% of their mean size (HSE06 by 0.31 eV and PBEsol by 0.29 eV), and by 1.1 at most, and had the right sign in 14 of the 14 of 0.2 eV or more. It missed 4 distances between lines of unlike elements by 0.34 eV on average, or 0.16% (HSE06 by 0.26 eV and PBEsol by 0.53 eV), and by 0.5 at most. That met our own marks. It had no case like this one, with such a species on this sort of substrate, so these values' errors may be larger. A transition metal's own line in a compound is less sure: r²SCAN missed 6 measured shifts of Ti, Cr, Fe and Co between gases by 0.45 eV on average, or 18% (HSE06 by 0.30 eV). The scale of Ti and Al is set in a metallic crystal, and carries over to other materials less well. On such scales r²SCAN's binding energies of gases were off from measurements by -0.1 to +0.1 eV for Sn, -1.2 to -0.3 eV for Ti, -1.1 to -0.3 eV for Cr, +0.3 to +0.4 eV for Fe and +0.2 to +0.9 eV for Co (at most 0.3%), and no other element was tested. A distance between such a line and another element's has that error too, and shifts between like compounds should be surer. On the molecules by which we chose the PAW files, r²SCAN's shifts differed on average from those of all-electron PySCF, whose whole core relaxes, by 0.09 eV for Ti (3%; 3 molecules; 0.10 eV in the final-state part alone), 0.03 eV for O (2%; 8 molecules; 0.05 eV in the final-state part alone), 0.05 eV for C (1%; 10 molecules; 0.03 eV in the final-state part alone) and 0.15 eV for Al (6%; 6 molecules; 0.09 eV in the final-state part alone). In tests on a few insulators and semiconductors, a line moved by 0.03 eV on average and 0.16 at most with the holes twice as far apart, at the same coverage (21 holes, in PBEsol); by 0.03 eV on average and 0.10 at most with a thicker slab (9 holes, in PBEsol); by 0.01 eV on average and 0.08 at most with a finer k-mesh (15 holes, in PBEsol); by 0.03 eV on average and 0.13 at most with a cutoff of 600 eV and exact projectors (9 holes, in r²SCAN). Between our thin slabs of one compound, the distance of the substrate's own lines from each other varies by up to about 0.4 eV (0.7 in SrTiO₃). No shift of a surface species from a free molecule was checked against measurements, and such a one also has the error of the face's vacuum level. The lines are for this coverage, and include the field of the species in the other cells. In three PBEsol tests outside metals, a quarter of the coverage moved a line by 0.14 to 0.37 eV, or 14 to 27% of the species' change to the vacuum level. A line also depends on its structure: bonds 0.02 Å shorter moved one molecule's Hf 4f by 0.22 eV.", "substrate": {"about": "Its own lines are of a hole on one atom near the clean slab's middle, which is only 5 Å under its outermost atoms, moved by their initial-state shifts to the mean of that element's atoms there.", "binding_energy_eV": {"Al 2p3/2": {"r²SCAN": 79.2, "HSE06": 79.16, "PBEsol": 78.93}, "O 1s": {"r²SCAN": 536.03, "HSE06": 535.99, "PBEsol": 536.04}}, "standard_deviation_of_those_atoms'_levels_in_r²SCAN_eV": {"Al": 0.38, "O": 0.44}, "electronic_permittivity_in_the_slab's_middle_in_r²SCAN": 2.8, "change_of_the_vacuum_level_from_the_clean_face's_in_r²SCAN_eV": -0.6}, "lines": [{"line": "Ti 2p3/2", "atom": "Ti1", "which_is": "Ti in Ti(OMe)4, bonded to 4 O, and to O of the surface", "atoms_like_it_with_itself": 1, "bond_lengths_ang": {"O": [1.77, 1.82, 1.83, 1.95], "surface O": [2.36]}, "height_over_the_clean_face's_outermost_heavy_atom_ang": 0.0, "rerun": "So r²SCAN and HSE06 were run again from r²SCAN's own ground state, which stops sooner, with less of that transfer, and those are the values here. Where a transfer is real, the first value may be the better one. PBEsol's correction for the images takes the new dipole too. At first r²SCAN gave 462.82 eV.", "doubt": "Its energy was slow to settle, probably as electrons drifted into a level that the hole pulls down. So every functional's value may include some or all of that transfer, and a measured line may be split, or lie higher. ", "binding_energy_eV": {"r²SCAN": 463.03, "HSE06": 463.24, "PBEsol": 462.6}, "shifts": [{"from": "free Ti(OMe)4's Ti bonded to 4 O", "eV": {"r²SCAN": 0.38, "HSE06": 0.42, "PBEsol": 0.29}, "initial-state_part_in_r²SCAN_eV": 1.38, "final-state_part_in_r²SCAN_eV": -1.0}], "in_r²SCAN": {"bader_charge_without_and_with_the_hole_e": [2.24, 2.01], "species'_gain_of_bader_electrons_with_the_hole": 0.25, "correction_for_the_hole's_images_already_included_eV": 3.02}}, {"line": "O 1s", "atom": "O2", "which_is": "O in Ti(OMe)4, bonded to C and Ti, and to Al of the surface", "atoms_like_it_with_itself": 1, "bond_lengths_ang": {"C": [1.44], "Ti": [1.95], "surface Al": [1.88]}, "height_over_the_clean_face's_outermost_heavy_atom_ang": -0.1, "binding_energy_eV": {"r²SCAN": 537.6, "HSE06": 537.64, "PBEsol": 537.63}, "shifts": [{"from": "the substrate's own line", "eV": {"r²SCAN": 1.57, "HSE06": 1.65, "PBEsol": 1.59}, "initial-state_part_in_r²SCAN_eV": 1.57, "final-state_part_in_r²SCAN_eV": 0.0}, {"from": "free Ti(OMe)4's O bonded to C and Ti", "eV": {"r²SCAN": 0.7, "HSE06": 0.73, "PBEsol": 0.63}, "initial-state_part_in_r²SCAN_eV": 1.34, "final-state_part_in_r²SCAN_eV": -0.64}], "in_r²SCAN": {"bader_charge_without_and_with_the_hole_e": [-1.29, -0.77], "species'_gain_of_bader_electrons_with_the_hole": 0.13, "correction_for_the_hole's_images_already_included_eV": 3.0}}, {"line": "C 1s", "atom": "C3", "which_is": "C in Ti(OMe)4, bonded to 3 H and O", "atoms_like_it_with_itself": 4, "bond_lengths_ang": {"H": [1.09, 1.1, 1.1], "O": [1.41]}, "height_over_the_clean_face's_outermost_heavy_atom_ang": 2.5, "binding_energy_eV": {"r²SCAN": 291.87, "HSE06": 291.9, "PBEsol": 291.77}, "shifts": [{"from": "free Ti(OMe)4's C bonded to 3 H and O", "eV": {"r²SCAN": -0.08, "HSE06": -0.09, "PBEsol": -0.12}, "initial-state_part_in_r²SCAN_eV": 0.7, "final-state_part_in_r²SCAN_eV": -0.78}], "in_r²SCAN": {"bader_charge_without_and_with_the_hole_e": [0.49, -0.57], "species'_gain_of_bader_electrons_with_the_hole": 0.1, "range_of_the_like_atoms'_initial-state_shifts_from_this_one_eV": [-0.08, 0.14], "correction_for_the_hole's_images_already_included_eV": 3.3}}, {"line": "O 1s", "atom": "O4", "which_is": "O in Ti(OMe)4, bonded to C and Ti", "atoms_like_it_with_itself": 3, "bond_lengths_ang": {"C": [1.42], "Ti": [1.83]}, "hydrogen_bonds": ["accepted from O, 1.65 Å from the H"], "height_over_the_clean_face's_outermost_heavy_atom_ang": -0.2, "binding_energy_eV": {"r²SCAN": 537.1, "HSE06": 537.11, "PBEsol": 537.17}, "shifts": [{"from": "the substrate's own line", "eV": {"r²SCAN": 1.07, "HSE06": 1.12, "PBEsol": 1.13}, "initial-state_part_in_r²SCAN_eV": 1.32, "final-state_part_in_r²SCAN_eV": -0.25}, {"from": "free Ti(OMe)4's O bonded to C and Ti", "eV": {"r²SCAN": 0.2, "HSE06": 0.19, "PBEsol": 0.17}, "initial-state_part_in_r²SCAN_eV": 1.09, "final-state_part_in_r²SCAN_eV": -0.89}], "in_r²SCAN": {"bader_charge_without_and_with_the_hole_e": [-1.15, -0.7], "species'_gain_of_bader_electrons_with_the_hole": 0.12, "range_of_the_like_atoms'_initial-state_shifts_from_this_one_eV": [-0.25, 0.14], "correction_for_the_hole's_images_already_included_eV": 3.01}}, {"line": "O 1s", "atom": "O5", "which_is": "surface O bonded to 3 Al, and to Ti of the species", "atoms_like_it_with_itself": 1, "bond_lengths_ang": {"Al": [1.82, 1.83, 2.04], "species Ti": [2.36]}, "height_over_the_clean_face's_outermost_heavy_atom_ang": -2.2, "binding_energy_eV": {"r²SCAN": 536.77, "HSE06": 536.79, "PBEsol": 536.75}, "shifts": [{"from": "the substrate's own line", "eV": {"r²SCAN": 0.74, "HSE06": 0.8, "PBEsol": 0.71}, "initial-state_part_in_r²SCAN_eV": 0.95, "final-state_part_in_r²SCAN_eV": -0.21}], "in_r²SCAN": {"bader_charge_without_and_with_the_hole_e": [-1.64, -0.95], "correction_for_the_hole's_images_already_included_eV": 2.79}}, {"line": "Al 2p3/2", "atom": "Al6", "which_is": "surface Al bonded to 5 O, and to O of the species", "atoms_like_it_with_itself": 1, "bond_lengths_ang": {"O": [1.82, 1.86, 1.93, 2.04, 2.16], "species O": [1.88]}, "height_over_the_clean_face's_outermost_heavy_atom_ang": -1.8, "binding_energy_eV": {"r²SCAN": 79.97, "HSE06": 79.96, "PBEsol": 79.65}, "shifts": [{"from": "the substrate's own line", "eV": {"r²SCAN": 0.77, "HSE06": 0.81, "PBEsol": 0.72}, "initial-state_part_in_r²SCAN_eV": 0.72, "final-state_part_in_r²SCAN_eV": 0.05}], "in_r²SCAN": {"bader_charge_without_and_with_the_hole_e": [2.52, 2.96], "correction_for_the_hole's_images_already_included_eV": 2.82}}], "agreement_of_the_functionals": {"shifts_whose_sign_they_agree_on": 7, "shifts_whose_sign_they_disagree_on": 0, "other_shifts_within_0.1_eV_of_zero_in_one_or_more": 1, "their_mean_span": "0.08 eV, or 11% of the shifts' mean size"}, "clean_face's_top_atoms'_binding_energies_in_r²SCAN_eV": ["O bonded to H and 2 Al, 1.3 Å deep: 537.32", "O bonded to H and 2 Al, 2.4 Å deep: 537.54", "Al bonded to 5 O, 1.4 Å deep: 79.40", "Al bonded to 5 O, 3.2 Å deep: 79.84", "O bonded to H and Al, 0.0 Å deep: 536.31", "O bonded to H and Al, 0.5 Å deep: 537.19", "O bonded to H and 3 Al, 2.9 Å deep: 537.35", "Al bonded to 6 O, 2.8 Å deep: 79.67", "O bonded to 3 Al, 2.8 Å deep: 535.97", "O bonded to 3 Al, 2.8 Å deep: 536.76", "Al bonded to 4 O, 3.0 Å deep: 79.31", "O bonded to 2 Al, 2.5 Å deep: 535.84"], "structure": {"about": "In Å, with z along the outward normal. The atoms with lines are numbered, and the rest of the species and the slab's nearest atoms follow.", "cell_ang": [[10.363, 0.0, 0.0], [-0.074, 10.699, 0.0], [0.0, 0.0, 25.0]], "atoms": ["Ti1 0.00 0.00 0.00", "O2 1.57 1.16 -0.15", "C3 1.15 -0.92 2.48", "O4 -0.03 -1.81 -0.25", "O5 0.57 0.22 -2.28", "Al6 2.29 1.24 -1.88", "C -0.96 -2.75 0.24", "H -0.51 -3.75 0.26", "H -1.28 -2.50 1.26", "H -1.85 -2.78 -0.41", "C -2.91 0.69 0.36", "O -1.56 0.84 -0.01", "H -3.31 -0.25 -0.03", "H -3.49 1.52 -0.06", "H -3.00 0.72 1.45", "O 0.18 -0.15 1.80", "H 2.15 -0.51 2.31", "H 1.14 -1.96 2.13", "H 0.94 -0.90 3.55", "C 1.89 2.13 0.86", "H 1.30 1.93 1.75", "H 1.67 3.13 0.49", "H 2.96 2.06 1.09", "H 1.39 -2.53 -0.71", "Al -0.21 1.70 -3.01", "O 3.29 -0.28 -1.93", "Al 0.65 -1.10 -3.54", "O 3.64 2.41 -1.38", "O 1.15 2.69 -2.49", "O 3.26 1.52 -3.79", "H 3.38 3.28 -1.00", "H 4.90 -1.12 0.42", "H 8.92 5.58 -1.46", "H 8.43 3.34 -0.18", "O 3.12 5.02 -0.52", "O 7.66 -0.70 -2.53", "O 2.25 -2.87 -1.04", "H 5.93 3.78 -1.24", "O -0.28 -2.54 -2.88", "O 4.83 -1.94 -0.08", "O -0.08 1.51 -4.70", "O -1.85 2.14 -2.51", "Al 4.25 -0.05 -3.51", "Al 4.63 2.60 -2.91", "O 8.07 4.09 -0.65", "O -0.83 -0.86 -4.57", "H 6.19 -1.17 -2.67"]}, "run_times": ["the ground state of a slab in VASP, in PBEsol and then r²SCAN and then HSE06, with its answer to a field (132 atoms): 1,051 s on 16 vCPUs (AMD EPYC).", "a core hole of a slab in VASP, in PBEsol and then r²SCAN and then HSE06, 6 runs (132 atoms): 417 to 808 s each on 16 vCPUs (AMD EPYC, Intel Xeon).", "a core hole of a slab in VASP, in r²SCAN and then HSE06 (132 atoms): 562 s on 16 vCPUs (AMD EPYC)."]}